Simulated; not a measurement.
{"formula": "PbSb2O6", "space_group": "P-31m", "property": "relaxed structure and formation energy", "method": {"name": "r²SCAN", "program": "dft", "known_error": "On oxides and halides in our tests, it missed measured formation enthalpies by 0.07 eV per atom and volumes by 1% on average. Its competing phases and elements may have used any of our builds. Put on one zero, their energies agreed within 0.13 meV per atom in nine of ten, but about one magnetic run in fifty ended in another state."}, "notes": ["A learned potential took the relaxation's first steps, and DFT finished it. No distortion of lower symmetry was looked for, except any that an order of spins or orbitals brings, so the crystal may be unstable against one.", "The values with spin–orbit coupling rest on a further run, with no atom moved. All the others leave it out. In our tests on four compounds of Pb, formation energies lay 0.12 eV per atom below measured enthalpies on average without the coupling, and 0.03 below with it.", "The hull is built from a list of measured and predicted phases of these elements, in the same method. Most of those were relaxed by a learned potential and then loosely by DFT, which in a few left the potential's cell as it was.", "Without spin–orbit coupling, which lowers free atoms of Tl, Pb, Bi and Po, the cohesive energy is too high.", "The formation energy is relative to fcc Pb, rhombohedral Sb and O₂ molecules.", "Our list of phases has no other structure of this formula, so none was compared.", "The gap in r²SCAN is typically 20 to 30% too narrow, by our tests.", "With spin–orbit coupling a gap in r²SCAN is usually too narrow, so it needn't be nearer the real one than the gap without."], "structure": {"cell": {"a": 5.318, "c": 5.409}, "sites": [["Pb", "1a", 0, 0, 0], ["Sb", "2d", "1/3", "2/3", 0.5], ["O", "6k", 0.3792, 0, 0.2959]], "relaxed_in": "r²SCAN", "before_relaxation": {"source": "a measured one from the Crystallography Open Database", "space_group": "P-31m", "cell": {"a": 5.295, "c": 5.372}, "sites": [["Pb", "1a", 0, 0, 0], ["Sb", "2d", "1/3", "2/3", 0.5], ["O", "6k", 0.377, 0, 0.2965]]}}, "values": {"formation_energy_eV_per_atom": -1.552, "energy_above_hull_meV_per_atom": 0, "cohesive_energy_eV_per_atom": 4.32, "band_gap_eV": 2.61, "gap_is_direct": false, "least_direct_gap_eV": 3.0, "density_g_per_cm3": 6.85, "volume_Å3_per_atom": 14.72, "magnetic_order": "none", "formation_energy_with_spin_orbit_eV_per_atom": -1.502, "band_gap_with_spin_orbit_eV": 2.5, "least_direct_gap_with_spin_orbit_eV": 2.88, "dimensions_of_bonding": 3, "is_polar": false, "nearest_neighbours_Å": {"Sb–O": 2.0, "Pb–O": 2.57}, "neighbours": {"Pb": "6 O at 2.57 Å [PbO₆ octahedron, angles 85 to 95°]", "Sb": "6 O at 2.00 Å [SbO₆ octahedron, angles 80 to 97°]", "O": "2 Sb at 2.00 Å (100° apart) and 1 Pb at 2.57 Å"}, "shortest_distances_of_other_pairs_Å": {"Sb–Sb": 3.07}, "lowest_mixture_of_other_formulas": [{"formula": "Pb2Sb2O7", "space_group": "Ima2", "share_of_atoms": 0.611, "formation_energy_eV_per_atom": -1.505, "structure_is_from": "the Materials Project"}, {"formula": "Sb2O5", "space_group": "C2/c", "share_of_atoms": 0.389, "formation_energy_eV_per_atom": -1.415}], "energy_above_that_mixture_meV_per_atom": -82}, "measured": ["Measured at an unlisted temperature: a = 5.295 Å and c = 5.372 Å (Basso et al., European Journal of Mineralogy 8, 487, 1996; COD 9005282). The relaxed volume is 1.6% larger. In the measured cell, the relaxed fractional coordinates put every atom within 0.02 Å of its measured place.", "The measured optical gap is 3.54 eV, taking the edge as indirect, at an unstated temperature, by diffuse reflectance, on a powder, taken here to be of the form with space group P-31m (Zhang et al., Journal of Molecular Catalysis A: Chemical, 2006).", "The measured refractive index is 1.92, for light polarised along c, with light of 589 nm, at room temperature, by immersion in liquids, on a natural crystal (Basso et al., European Journal of Mineralogy, 1996).", "The measured refractive index is 2.092, for light polarised in the basal plane, with light of 589 nm, at room temperature, by immersion in liquids, on a natural crystal (Basso et al., European Journal of Mineralogy, 1996).", "Measured: volume 14.49 Å³/atom (diffraction).", "Measured: volume 14.54 Å³/atom (diffraction)."], "notes_on_the_results": {"notes": ["Through its 6 O, Pb shares corners with 12 Sb. Through its 6 O, Sb shares edges with 3 Sb, and corners with 6 Pb.", "The relaxed crystal is itself among the listed phases, one from the Materials Project, and the Materials Project or the COD lists a sample in its space group.", "No moments survive from a start with parallel spins.", "The band gap is indirect, from a point near k = (0.33, 0.33, 0.18) to A. The least direct gap lies at A. Here k is in the reciprocal axes of the conventional cell."]}, "run_times": {"relaxation_and_ground_state": ["r²SCAN single point, 2 runs (9 atoms): 5 s (81 k-points, spin-polarised) and 6 s (4×4×4 k-mesh) on 4 vCPUs.", "r²SCAN relaxation, 2 runs (9 atoms): 10 s (81 k-points, 7 steps) and 15 s (7×7×7 k-mesh, 2 steps) on 4 vCPUs (Intel Xeon Platinum 8488C).", "r²SCAN single point with band energies, 3 runs (9 atoms, 81 k-points): from 9 s (bands at 15 k-points) to 23 s (bands at 67 k-points) on 4 vCPUs, summing to 43 s.", "r²SCAN+SOC single point with band energies, 2 runs (9 atoms, 4×4×4 k-mesh): 10 s (with a search for the band edges over many further k-points) and 13 s (bands at 11 k-points) on 4 vCPUs (Intel Xeon).", "Together these used 6.8 vCPU-minutes."]}}